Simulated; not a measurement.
{"material": "amorphous As₁₃Te₆₃Se₂₄", "nominal_atomic_percent": {"As": 13.0, "Se": 24.0, "Te": 63.0}, "how_its_cells_were_made": "A learned potential (a NEP) cooled 6 melts of about 100 atoms (starting temperature 1200 K) at 0.7 K/ps, under 0.3 GPa, and another, PET-MAD, annealed them. VASP, in r²SCAN+rVV10 without spin, then relaxed each glass's atoms and volume at 0 K. The melts were cooled under a load, which was chosen to bring six trial glasses near their measured densities. So fast a quench leaves more disorder than a real glass has, and the composition may really crystallise or unmix.", "cell": "Number 3 of 6. One cell's values scatter about the glass's.", "atoms_in_the_cell": {"As": 14, "Se": 24, "Te": 64}, "structure": {"method": "A learned potential's quench, last relaxed in r²SCAN+rVV10 by our DFT code.", "cubic_cell_side_angstrom": 15.16, "positions_angstrom": {"As": [[13.08, 3.95, 14.06], [6.41, 3.89, 3.97], [5.08, 7.68, 1.41], [7.79, 0.11, 6.95], [0.71, 13.74, 8.33], [7.7, 1.92, 13.42], [8.31, 13.26, 13.15], [4.39, 11.16, 1.63], [0.36, 13.84, 10.8], [3.28, 10.78, 8.13], [8.31, 5.41, 4.54], [0.03, 2.16, 10.09], [2.94, 14.93, 1.96], [3.7, 9.77, 4.91]], "Se": [[7.34, 13.37, 8.48], [7.33, 13.57, 4.81], [14.34, 5.09, 4.6], [3.2, 11.79, 3.6], [0.21, 11.17, 13.41], [14.15, 15.11, 13.97], [3.0, 13.16, 7.74], [10.5, 13.18, 12.34], [13.62, 0.55, 9.23], [2.87, 8.03, 9.35], [10.52, 3.56, 11.78], [8.31, 6.95, 11.91], [9.98, 3.72, 4.37], [1.75, 0.66, 11.0], [5.2, 10.61, 6.69], [6.27, 4.34, 11.74], [1.81, 1.58, 0.87], [5.95, 9.54, 2.67], [1.75, 10.03, 6.35], [4.92, 0.08, 12.79], [14.7, 10.1, 2.94], [3.83, 6.4, 3.07], [11.26, 6.88, 14.6], [5.7, 11.59, 10.84]], "Te": [[4.55, 10.16, 12.93], [0.55, 7.12, 5.53], [12.9, 13.42, 4.34], [5.48, 0.05, 4.27], [5.28, 4.87, 13.99], [5.11, 0.91, 6.94], [0.06, 1.82, 3.8], [14.07, 1.39, 6.56], [10.55, 1.07, 9.48], [4.91, 13.53, 14.65], [10.27, 8.04, 1.57], [12.27, 10.58, 4.77], [1.31, 14.54, 4.09], [5.21, 7.81, 10.21], [8.06, 11.58, 0.06], [2.37, 3.18, 4.67], [14.49, 4.79, 0.94], [11.74, 3.86, 8.44], [7.98, 6.31, 2.02], [3.12, 3.58, 1.84], [11.12, 7.53, 5.38], [14.86, 2.23, 13.08], [12.59, 6.33, 3.12], [12.84, 11.8, 10.29], [9.73, 11.37, 5.73], [9.89, 5.54, 10.07], [10.02, 8.49, 8.31], [10.54, 14.69, 3.29], [6.79, 7.5, 7.9], [2.04, 12.07, 11.76], [11.52, 0.09, 14.34], [8.5, 15.13, 15.07], [9.73, 12.63, 8.96], [11.6, 1.49, 1.73], [2.32, 4.4, 10.99], [5.97, 2.49, 0.15], [2.21, 13.2, 0.1], [4.51, 2.84, 10.53], [14.21, 13.45, 1.83], [7.08, 9.44, 13.77], [12.3, 12.22, 0.31], [13.1, 6.15, 7.41], [2.98, 9.25, 0.45], [10.33, 8.31, 12.69], [5.17, 4.05, 6.35], [0.38, 7.27, 13.05], [10.72, 15.0, 7.0], [13.23, 9.51, 0.96], [7.82, 1.74, 9.27], [5.12, 6.9, 5.63], [1.42, 8.13, 3.09], [13.78, 5.46, 11.97], [12.74, 8.35, 9.04], [1.7, 5.48, 14.78], [7.62, 4.68, 8.36], [8.85, 10.17, 10.15], [8.76, 9.08, 4.48], [1.93, 5.68, 8.58], [8.07, 1.87, 4.18], [13.67, 9.82, 12.1], [1.17, 2.69, 7.54], [9.36, 3.85, 14.01], [14.54, 11.46, 8.11], [4.45, 13.78, 10.62]]}}, "density": {"method": "The volume that VASP's r²SCAN+rVV10 gave after the learned potential's quench.", "known_error": "It was about 4% under the measured density in 32 chalcogenide glasses and films.", "g_per_cm3": 5.3}, "thermal_conductivity": {"method": "Calculated by the harmonic theory of Allen and Feldman, in r²SCAN+rVV10 without spin, by our plane-wave PAW DFT code. That relaxed the cell's atoms again at its volume, to 0.003 eV/Å, and found its force constants by perturbation theory, at 300 eV and Γ. They were interpolated to 4×4×4 wavevectors. The long-ranged forces of the Born charges are left out in this cell, where the filled and empty levels at that k-point, which may be a defect's, lie within 0.5 eV, and the levels there are smeared by 0.05 eV. A mode's diffusivity sums its couplings to the others by the heat flux, and we gave that sum's delta function a Gaussian's standard deviation of 0.28 meV, which is four spacings of the lower half of the modes. The modes have Bose–Einstein statistics, and the structure is frozen at every temperature. Anharmonicity, the long free paths of sound waves, any electrons' heat and a film's interfaces are left out.", "known_error": "It usually reads low, and it failed its check on changes. For about 35 chalcogenide glasses and films at room temperature, it gave a median of about 0.75 of the measured value, and 0.6 to 1.15 for eight in ten. Most bulk selenides read about 0.7, as did Ge₂Sb₂Te₅, the best-measured film, while one laboratory's films and two Te-rich glasses mostly read high. It followed the changes among bulk Ge–Ga–Se glasses, but among like tellurides it did worse than assuming none. Other temperatures are unchecked, and many such glasses soften or crystallise below 600 K.", "at_300_k_w_per_m_k": 0.13, "along_x_y_and_z_at_300_k_w_per_m_k": [0.123, 0.137, 0.128], "by_temperature_w_per_m_k": {"100 K": 0.123, "150 K": 0.127, "200 K": 0.129, "250 K": 0.129, "300 K": 0.13, "400 K": 0.13, "500 K": 0.13, "600 K": 0.131}}, "run_times": ["r²SCAN+rVV10 relaxation, perturbation theory and Allen–Feldman sums in our DFT code (102 atoms): 3,480 s on 16 vCPUs (AMD EPYC)."]}